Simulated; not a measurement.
{"formula": "BaIn2ZrF8", "space_group": "P2/m", "property": "elastic stiffness", "method": {"name": "r²SCAN, from the stresses under small strains with the atoms relaxed, at 0 K", "program": "dft", "known_error": "In our tests of r²SCAN on semiconductors and insulators without moments, the bulk modulus was typically 6% from the measured one (167 crystals), and the shear modulus 4%, mostly too high (57)."}, "notes": ["The remaining notes are on the crystal's structure and ground state.", "The gap of a halide in r²SCAN is typically 25 to 35% too narrow, by our tests."], "caution": "Some of these results are doubtful; see the notes after them.", "structure": {"cell": {"a": 4.401, "b": 7.918, "c": 6.483, "beta": 93.52}, "sites": [["Ba", "1a", 0, 0, 0], ["In", "2l", 0.5, 0.2493, 0.5], ["Zr", "1b", 0, 0.5, 0], ["F", "2m", 0.4981, 0, 0.2471], ["F", "2n", 0.389, 0.5, 0.1775], ["F", "4o", 0.101, 0.3014, 0.8141]], "relaxed_in": "r²SCAN", "starting_structure": "a calculated one from the Alexandria database"}, "values": {"bulk_modulus_GPa": null, "shear_modulus_GPa": null, "young_modulus_GPa": null, "poisson_ratio": null, "elastically_stable": null, "elastic_constants_GPa": null, "density_g_per_cm3": 4.49}, "ground_state": {"method": "r²SCAN", "program": "dft", "energy_above_hull_meV_per_atom": 141, "magnetic_order": "none"}, "notes_on_the_results": {"notes": ["A strain of about 1% moves atoms by up to 0.37 Å, and that cell ends about 5 meV per atom below the relaxed crystal. So the crystal is unstable, or only a small barrier keeps it from a lower structure, and there are no reliable elastic constants. Atoms of the site F1, counting that element's sites in the structure's order, move furthest, one of them roughly along [01−1], under the strain ε₅ = −1.5%, ε₆ = +1.5% (x along a and y in the plane of a and b).", "A linear fit to the stresses all the same gives, in GPa, C₁₁ = 29.1, C₁₂ = 19.8, C₁₃ = 21.5, C₂₂ = 70.5, C₂₃ = 21.7, C₃₃ = 57.6, C₄₄ = −22.5, C₅₅ = 10.5, C₆₆ = −44.8, C₁₅ = −1.7, C₂₅ = 0.2, C₃₅ = −4.0, C₄₆ = −47.2 (atoms relaxed under strains of about 1%, x along a and y in the plane of a and b). By those the crystal would be mechanically unstable, but such a fit can't show that it is. These numbers may be far off, and don't count as results.", "That fit includes the lower structure's stress, so its numbers aren't this crystal's."]}, "run_times": {"this_property": ["r²SCAN relaxation in a fixed cell for the elastic constants, 8 runs (12 atoms, 84 k-points): from 11 s (4 steps) to 27 s (9 steps) on 16 vCPUs (AMD EPYC), summing to 2.6 min."]}}